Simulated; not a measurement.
{"formula": "YbPdH3", "space_group": "Pm-3m", "property": "Raman spectrum", "method": {"name": "harmonic modes at Γ, from force constants by perturbation theory in r²SCAN", "program": "The DFT code, with our own scripts for the modes and their symmetries", "known_error": "In our tests on 8 metals, half of 23 measured Raman lines were met within 2.1%, but three were 13 to 15% off."}, "notes": ["The k-points can move a metal's low modes far: in our tests a denser mesh raised one by half in one metal, and made a large imaginary one real in another.", "The values leave out spin–orbit coupling.", "The remaining notes are on the crystal's structure and ground state.", "r²SCAN binds trivalent Yb too weakly, by about 0.6 eV for each Yb atom beyond its usual error, and divalent YbCl₂ by 0.4, in our tests against measurement. It also puts Yb's filled 4f levels too high, which narrows the gap of a compound of divalent Yb or closes it."], "caution": "The crystal's structure or ground state is in some doubt; see the notes after the results.", "structure": {"cell": {"a": 3.692}, "sites": [["Yb", "1a", 0, 0, 0], ["Pd", "1b", 0.5, 0.5, 0.5], ["H", "3c", 0, 0.5, 0.5]], "relaxed_in": "r²SCAN", "starting_structure": "a calculated one from the Materials Project"}, "values": {"lines_allowed_by_symmetry": 0, "strongest_line_cm-1": null, "strongest_line_percent_of_area": null, "strongest_line_efficiency_1e-9_per_cm_per_sr": 0, "total_efficiency_1e-9_per_cm_per_sr": 0, "lines": [], "optical_modes_by_where_symmetry_allows_them": {"infrared": "3T1u", "neither Raman nor infrared": "T2u"}}, "ground_state": {"method": "r²SCAN", "program": "dft", "energy_above_hull_meV_per_atom": 12, "magnetic_order": "none"}, "notes_on_the_results": {"notes": ["There is no first-order Raman line. Weaker scattering by pairs of phonons isn't calculated.", "A separate calculation of its harmonic spectrum, by frozen waves, found no imaginary mode at its own wavevectors.", "The remaining notes are on the crystal's structure and ground state.", "Spin–orbit coupling takes the ground state's density of states at the Fermi level from 0.26 to 1.61 per eV per atom. So large a change may come from a sharp peak, and is then unreliable."]}, "run_times": {"this_property": ["r²SCAN DFPT Γ-point phonons with their ground state (5 atoms, 2,048 k-points): 98 s on 16 vCPUs (Intel Xeon)."]}}